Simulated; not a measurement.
{"formula": "Ag3TaS4", "space_group": "P-43m", "property": "effective masses", "method": {"name": "r²SCAN+rVV10 without spin–orbit coupling or phonons, as the bare bands' conductivity masses, averaged over each edge's carriers at 300 K", "program": "The DFT code and BoltzTraP2 26.3.1", "known_error": "In our tests against HSE06 with spin–orbit coupling, r²SCAN's mean masses were 8% off for the electrons of 12 semiconductors and 13% off for the holes of nine, which were mostly too light."}, "notes": ["The distance to the next band is the least at one k-point, among the states within 0.1 eV of the edge.", "Spin–orbit coupling on its heavy atoms can change the masses markedly.", "Spin–orbit coupling splits a degenerate valence top, and in our tests on nine cubic crystals made the holes' density-of-states mass 1.8 times lighter.", "The remaining notes are on the crystal's structure and ground state.", "r²SCAN+rVV10 puts Cu's and Ag's filled d levels too high, so such a compound's gap is typically 0.6 to 1.1 eV too narrow, and can close."], "values": {"electron_mass_mₑ": 0.61, "electron_density_of_states_mass_mₑ": 0.57, "effective_density_of_conduction_states_at_300_K_per_cm3": 1.1e+19, "conduction_bottom_at": "Γ", "distance_to_the_next_conduction_band_eV": 0.49, "hole_mass_mₑ": 0.83, "hole_density_of_states_mass_mₑ": 2.2, "effective_density_of_valence_states_at_300_K_per_cm3": 8.1e+19, "valence_top_at": "R", "distance_to_the_next_valence_band_eV": 0.0}, "structure": {"cell": {"a": 6.015}, "sites": [["Ag", "3c", 0, 0.5, 0.5], ["Ta", "1b", 0.5, 0.5, 0.5], ["S", "4e", 0.2762, 0.2762, 0.2762]], "relaxed_in": "r²SCAN+rVV10", "starting_structure": "a calculated one, made by putting other elements into a structure from the Materials Project or the Crystallography Open Database and relaxing it with the learned potential PET-OMat"}, "ground_state": {"method": "r²SCAN+rVV10", "program": "dft", "energy_above_hull_meV_per_atom": 34, "magnetic_order": "none"}, "notes_on_the_results": {"notes": ["Three bands meet at the valence top."]}, "run_times": {"this_property": ["r²SCAN+rVV10 single point with band energies, 2 runs (8 atoms, 54 k-points): 9 s (bands at 19 k-points) and 20 s (bands at 71 k-points) on 4 vCPUs (AMD EPYC).", "r²SCAN+rVV10 single point with band energies, 4 runs (8 atoms, 54 k-points): from 8 s (bands at 102 k-points) to 12 s (bands at 320 k-points) on 16 vCPUs (AMD EPYC), summing to 41 s.", "BoltzTraP2, band interpolation and Boltzmann transport (8 atoms, 4 bands, 293 irreducible k-points): 8 s on 4 vCPUs (AMD EPYC).", "Together these used 13 vCPU-minutes."]}}